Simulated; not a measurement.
{"series": "Guests put into the same voids of amorphous Hf₄₁Si₁₁N₄₈, in which only the guest changes", "guest": "Ag", "host": "amorphous Hf₄₁Si₁₁N₄₈", "what": "One extra Ag atom, put in turn into each cell's roomiest void and the roomiest that lies 4.5 Å or more from that, and the lowest way that was found out of the place in which it comes to rest. That can be the site of a host atom, which it has pushed away. These are single hops, often uphill or with neighbours moving too, and not a path across the film.", "method": "Plane-wave PAW DFT in our DFT code, in neutral cells at the host's own lattice, with a Gaussian smearing of 0.1 eV and no vibrational terms. r²SCAN relaxed the atoms to about 0.025 eV/Å, and ran climbing-image elastic bands to 0.06, at the one k-point (¼, ¼, ¼) and without the program's default test that a top has only one unstable direction. Its energies are single points with a search for lower electronic states, on a shifted 2×2×2 mesh, with a smooth cutoff centred on 510 eV, and are extrapolated to no smearing. PBEsol and RPBE have the same structures, scaled to the host's volume in that functional, with no relaxation or search of their own, so a very low barrier can come out negative. They start from r²SCAN's state, or for a foreign guest from V to Ni afresh, with a moment on it.", "search": "The learned potential PET-MAD-S 1.6 let the guest fall, up to six times, to any lower state that it found within 2 Å or behind a barrier under 0.3 eV. It then pulled it in up to 16 directions until it rested in a well 2 Å or more away, and relaxed up to six of those paths. r²SCAN ran up to four of the lowest. From r²SCAN's start, another learned potential then made bands to up to 32 points around the guest, and r²SCAN ran up to three of the lowest. Where r²SCAN met a lower start, both searches proposed again from there, for up to six rounds in all. r²SCAN's lowest band from the last start that moves the guest 1.8 Å or more is given, with any that ends in a well preferred.", "definitions": "The solution energy is the cell's with the guest, less the host's and that of an atom of the guest's element. Where the host relaxed to a lower state once the guest was taken out, that state is the reference (host_settled_by_eV). The barrier is the path's top over its start, and the top over the element is the sum of those two. Any settling of the glass along the path counts in its top and end. An element's reference is its crystal, relaxed in each functional: face-centred cubic Ag. A rate is (kT/h) exp(−barrier/kT), with that prefactor assumed, for a guest that is already at the start. It ignores the hop back, and so is no rate of diffusion. Neighbours lie within 0.45 Å of the sum of the two covalent radii. Charges and volumes are Bader's, and are null where the program warned of unstable basins at or beside the guest, and for Be, whose charges proved erratic. Moments are Hirshfeld's, and in a host that is otherwise no magnet a small one on the cell alone may be an artefact. atoms_near lists those within 3.6 Å of the guest, by their x, y and z from it in Å. band is at the one k-point, and gives each image's distance of the guest from its start in Å, and its energy in eV. Of the other bands, an unfinished one was usually stopped as too high, so its top is no saddle, and one to no well ends under 0.05 eV below its top. band's_warnings are the program's own codes. estimated_change_at_a_relaxed_volume_eV comes from the pressures and the bulk modulus, and isn't included in any value.", "lab_check": "This missed its check. It rests on three loose measurements of Cu's activation energy, with a mark of 25% on average. The last probably includes the energy of solution, and our mean top over the element is 58% under it. We found no value that we could use for amorphous Ta–N, Ta–Si–N, Ti–Si–N, W–N or a carbide. In 32 scored cases in metallic glasses the same barrier was on average 53% off, and too low in all. So these single hops' barriers and rates shouldn't be taken for those of long-range diffusion. No solution energy was checked.", "known_errors": "Sites differ, so in nitrides and carbides a case's mean solution energy has a standard error of about 0.24 eV (34% of its typical size), and its mean barrier one of 0.23 eV (18%). In other hosts those are 0.16 eV (26%) and 0.18 eV (16%). A missed path leaves a barrier too high, and a missed site leaves a solution energy too high and usually its barrier too low. A settling of the glass that no run exposed counts as binding, and leaves a solution energy too low. The later rounds of the search lowered the first round's top by over 0.1 eV in 161 of 791 voids. In 5% of hops the motion across the top is chiefly the host's, so the barrier of the guest's own step may differ. In 15 cases, a search twice as hard from another seed moved 90 solution energies by a mean of 0.24 eV (31% of their mean size): 22 down and 14 up by over 0.1 eV, and at worst by 2.0. It moved 88 barriers by a mean of 0.29 eV (22% of their mean size): 22 down and 24 up by over 0.1 eV, and at worst by 2.5. It moved those 15 cases' mean barriers by a mean of 0.16 eV (12% of their mean size). Going from the one k-point to the mesh moved 1309 barriers of voids and vacancies by a mean of 0.05 eV (5% of their mean size), and a 3×3×3 mesh then moved 16 voids' barriers by a mean of 0.02 eV (1% of their mean size). VASP's r²SCAN, on the same structures, differed from 23 barriers by a mean of 0.005 eV (0.5% of their mean size). The test of a top's order left 13 voids' barriers unchanged, 12 of them in metallic glasses. Three more, in trial cells of nitrides, gave no comparison, as the repeat found a lower start. No larger cell was tried.", "the_host": {"cells": "3 periodic cells with no surface, chosen from four or five for a low energy and no strong Bragg peak, though so small a cell can be partly ordered or demixed. Learned potentials quenched them from the melt (NEP89, under 1 GPa, at about 600 K/ps; PET-MAD-S 1.6 at about 300 K/ps), with springs to keep hot anions from pairing. The learned PET-MAD-S 1.6 annealed each briefly and kept whichever of 430 or more local disturbances, swaps of unlike atoms among them, lowered it, and r²SCAN relaxed it to about zero stress. Such a glass can still settle further, and a deposited film can be more porous, less pure or crystalline.", "atoms_in_a_cell": {"Hf": 46, "N": 54, "Si": 12}, "in_r²SCAN_without_spin": {"density_g_cm3": 9.89, "one_cell's_rough_bulk_modulus_GPa": 170, "states_at_the_Fermi_level_per_eV_and_atom": 0.15, "mean_Bader_charges_e": {"Hf": 2.19, "N": -1.85, "Si": -0.09}}}, "over_the_voids": {"solution_energy_eV": {"count": 6, "mean": {"r²SCAN": 1.08, "PBEsol": 0.79, "RPBE": 1.16}, "r²SCAN's_range": [0.47, 1.55], "r²SCAN's_standard_error": 0.17, "methods'_agreement_beyond_0.05_eV": {"on_each_member's_sign": {"agree": 6, "disagree": 0}, "on_each_pair's_order": {"agree": 14, "disagree": 0, "too_close_to_tell": 1}}}, "barrier_eV": {"count": 6, "mean": {"r²SCAN": 1.26, "PBEsol": 1.18, "RPBE": 1.09}, "r²SCAN's_range": [0.54, 2.25], "r²SCAN's_standard_error": 0.29, "methods'_agreement_beyond_0.05_eV": {"on_each_member's_sign": {"agree": 6, "disagree": 0}, "on_each_pair's_order": {"agree": 13, "disagree": 0, "too_close_to_tell": 2}}}, "top_over_the_element_eV": {"count": 6, "mean": {"r²SCAN": 2.34, "RPBE": 2.25}, "r²SCAN's_range": [2.9], "r²SCAN's_standard_error": 0.15, "methods'_agreement_beyond_0.05_eV": {"on_each_member's_sign": {"agree": 6, "disagree": 0}, "on_each_pair's_order": {"agree": 12, "disagree": 2, "too_close_to_tell": 1}}}}, "voids": [{"cell": 1, "barrier_eV": {"PBEsol": 0.62, "RPBE": 0.55}, "end_over_start_eV": {"PBEsol": -0.49, "RPBE": -0.46}, "log10_of_the_hop's_rate_per_s": {"100 °C": {"r²SCAN": 3.4, "PBEsol": 4.5, "RPBE": 5.4, "spread": 2.0}, "400 °C": {"r²SCAN": 7.9, "PBEsol": 8.5, "RPBE": 9.0, "spread": 1.1}}, "in_r²SCAN": {"start's_distance_from_the_void_Å": 1.1, "at_the_start": {"neighbours": {"Hf": {"count": 4, "shortest_Å": 2.73, "mean_Å": 2.93}, "N": {"count": 1, "shortest_Å": 2.17, "mean_Å": 2.17}, "Si": {"count": 2, "shortest_Å": 2.54, "mean_Å": 2.57}}, "charge_e": -0.19, "volume_Å³": 19.9, "moment_μB": 0.0}, "host_atoms_displaced_over_1_Å_at_the_start": {"Si": 1}, "rise_in_the_cell's_pressure_on_insertion_GPa": 0.49, "estimated_change_at_a_relaxed_volume_eV": {"solution_energy": -0.01, "barrier": -0.03}, "at_the_top": {"neighbours": {"Hf": {"count": 4, "shortest_Å": 2.75, "mean_Å": 2.94}, "N": {"count": 2, "shortest_Å": 2.2, "mean_Å": 2.32}, "Si": {"count": 2, "shortest_Å": 2.39, "mean_Å": 2.42}}, "charge_e": -0.37, "volume_Å³": 20.0, "moment_μB": 0.0}, "moving_most_across_the_top": "the guest", "at_the_end": {"neighbours": {"Hf": {"count": 6, "shortest_Å": 2.76, "mean_Å": 3.06}, "N": {"count": 1, "shortest_Å": 2.43, "mean_Å": 2.43}, "Si": {"count": 3, "shortest_Å": 2.43, "mean_Å": 2.6}}, "charge_e": -0.45, "volume_Å³": 18.7, "moment_μB": 0.0}, "jump_Å": 4.22, "neighbours_left_behind": 6, "other_atoms_that_moved_over_1_Å": [], "band": [[0.0, 0.0], [0.7, 0.15], [1.5, 0.48], [2.1, 0.72], [2.8, 0.48], [3.4, 0.13], [3.9, -0.21], [4.2, -0.4]], "other_bands'_tops_eV": ["0.72", "0.85 (unfinished)", "1.86 (unfinished)"], "moved_with_spin": false, "rise_in_the_cell's_pressure_from_start_to_top_GPa": 0.68}}, {"cell": 1, "took_the_site_of_a_host_atom": "Si", "solution_energy_eV": {"r²SCAN": 0.47, "PBEsol": 0.15, "RPBE": 0.48}, "barrier_eV": {"r²SCAN": 1.89, "PBEsol": 1.75, "RPBE": 1.77}, "top_over_the_element_eV": {"r²SCAN": 2.35, "PBEsol": 1.9, "RPBE": 2.25}, "end_over_start_eV": {"r²SCAN": 1.11, "PBEsol": 1.31, "RPBE": 1.15}, "log10_of_the_hop's_rate_per_s": {"100 °C": {"r²SCAN": -12.6, "PBEsol": -10.8, "RPBE": -11.0, "spread": 1.8}, "400 °C": {"r²SCAN": -1.0, "PBEsol": 0.0, "RPBE": -0.1, "spread": 1.0}}, "in_r²SCAN": {"start's_distance_from_the_void_Å": 2.3, "at_the_start": {"neighbours": {"Hf": {"count": 5, "shortest_Å": 2.83, "mean_Å": 2.97}, "Si": {"count": 3, "shortest_Å": 2.48, "mean_Å": 2.51}}, "charge_e": -1.0, "volume_Å³": 23.4, "moment_μB": 0.0, "atoms_near": "Si 2.09 -1.33 0.14; Si 0.61 1.23 -2.10; Si -0.29 -1.00 -2.32; Hf -2.43 1.36 -0.54; Hf -0.93 1.45 2.36; Hf 1.72 0.16 2.42; Hf 1.79 2.41 0.36; Hf 0.13 -2.88 1.19; N -0.26 -0.23 3.36; N 0.87 2.39 2.33; N -1.91 -2.92 0.53; N -2.83 1.56 1.57"}, "host_atoms_displaced_over_1_Å_at_the_start": {"Si": 2}, "rise_in_the_cell's_pressure_on_insertion_GPa": 1.01, "estimated_change_at_a_relaxed_volume_eV": {"solution_energy": -0.03, "barrier": -0.04}, "at_the_top": {"neighbours": {"Hf": {"count": 5, "shortest_Å": 2.97, "mean_Å": 3.08}, "Si": {"count": 3, "shortest_Å": 2.36, "mean_Å": 2.53}}, "charge_e": -0.81, "volume_Å³": 22.8, "moment_μB": 0.0, "cell's_moment_μB": 0.8, "atoms_near": "Si -1.22 1.45 -1.40; Si 1.89 -0.17 1.52; Si -0.03 2.72 0.68; Hf 2.55 0.45 -1.45; Hf -1.41 -2.61 -0.33; Hf 1.99 -2.36 -0.07; Hf 0.00 -1.83 2.53; N 0.23 -3.02 0.88; Hf 0.42 -1.56 -2.83; N -2.03 -1.82 1.80"}, "moving_most_across_the_top": "Si, 2.8 Å from the guest", "at_the_end": {"neighbours": {"Hf": {"count": 7, "shortest_Å": 2.86, "mean_Å": 3.17}, "Si": {"count": 3, "shortest_Å": 2.4, "mean_Å": 2.5}}, "charge_e": -0.97, "volume_Å³": 21.9, "moment_μB": 0.0, "cell's_moment_μB": 0.7}, "jump_Å": 2.12, "neighbours_left_behind": 4, "other_atoms_that_moved_over_1_Å": ["Si 2.3", "Si 1.9"], "band": [[0.0, 0.0], [0.2, 0.66], [0.2, 0.79], [0.5, 0.75], [0.5, 1.32], [1.4, 1.42], [1.8, 1.59], [1.7, 1.91], [2.0, 1.33], [2.1, 1.12]], "other_bands'_tops_eV": ["2.15 (unfinished)", "2.15 (unfinished)", "2.76 (unfinished)", "2.14 (unfinished)"], "moved_with_spin": false, "rise_in_the_cell's_pressure_from_start_to_top_GPa": 0.5}}, {"cell": 2, "solution_energy_eV": {"r²SCAN": 1.35, "PBEsol": 1.26, "RPBE": 1.52}, "barrier_eV": {"r²SCAN": 0.74, "PBEsol": 0.7, "RPBE": 0.54}, "top_over_the_element_eV": {"r²SCAN": 2.09, "PBEsol": 1.95, "RPBE": 2.06}, "end_over_start_eV": {"r²SCAN": 0.19, "PBEsol": 0.12, "RPBE": 0.09}, "log10_of_the_hop's_rate_per_s": {"100 °C": {"r²SCAN": 2.9, "PBEsol": 3.5, "RPBE": 5.6, "spread": 2.7}, "400 °C": {"r²SCAN": 7.6, "PBEsol": 7.9, "RPBE": 9.1, "spread": 1.5}}, "in_r²SCAN": {"start's_distance_from_the_void_Å": 1.0, "at_the_start": {"neighbours": {"Hf": {"count": 6, "shortest_Å": 2.62, "mean_Å": 3.0}, "N": {"count": 2, "shortest_Å": 2.32, "mean_Å": 2.35}}, "charge_e": -0.41, "volume_Å³": 22.5, "moment_μB": 0.0}, "host_atoms_displaced_over_1_Å_at_the_start": {}, "rise_in_the_cell's_pressure_on_insertion_GPa": 0.96, "estimated_change_at_a_relaxed_volume_eV": {"solution_energy": -0.03, "barrier": -0.03}, "at_the_top": {"neighbours": {"Hf": {"count": 5, "shortest_Å": 2.61, "mean_Å": 2.92}, "N": {"count": 1, "shortest_Å": 2.47, "mean_Å": 2.47}}, "charge_e": -0.48, "volume_Å³": 25.0, "moment_μB": 0.0}, "moving_most_across_the_top": "the guest", "at_the_end": {"neighbours": {"Hf": {"count": 7, "shortest_Å": 2.77, "mean_Å": 3.04}, "N": {"count": 1, "shortest_Å": 2.41, "mean_Å": 2.41}}, "charge_e": -0.49, "volume_Å³": 23.3, "moment_μB": 0.0}, "jump_Å": 3.16, "neighbours_left_behind": 6, "other_atoms_that_moved_over_1_Å": [], "band": [[0.0, 0.0], [0.5, 0.09], [0.9, 0.39], [1.4, 0.62], [2.0, 0.73], [2.5, 0.51], [2.9, 0.22], [3.2, 0.16]], "other_bands'_tops_eV": ["0.73", "0.73", "2.36 (unfinished)", "2.74 (unfinished)"], "moved_with_spin": false, "rise_in_the_cell's_pressure_from_start_to_top_GPa": 0.46}}, {"cell": 2, "solution_energy_eV": {"r²SCAN": 1.55, "PBEsol": 1.38, "RPBE": 1.61}, "barrier_eV": {"r²SCAN": 0.54, "PBEsol": 0.57, "RPBE": 0.45}, "top_over_the_element_eV": {"r²SCAN": 2.09, "PBEsol": 1.95, "RPBE": 2.06}, "end_over_start_eV": {"r²SCAN": -0.19, "PBEsol": -0.12, "RPBE": -0.09}, "log10_of_the_hop's_rate_per_s": {"100 °C": {"r²SCAN": 5.5, "PBEsol": 5.1, "RPBE": 6.8, "spread": 1.7}, "400 °C": {"r²SCAN": 9.1, "PBEsol": 8.8, "RPBE": 9.8, "spread": 1.0}}, "in_r²SCAN": {"start's_distance_from_the_void_Å": 1.1, "at_the_start": {"neighbours": {"Hf": {"count": 7, "shortest_Å": 2.77, "mean_Å": 3.04}, "N": {"count": 1, "shortest_Å": 2.42, "mean_Å": 2.42}}, "charge_e": -0.49, "volume_Å³": 23.3, "moment_μB": 0.0, "atoms_near": "N 1.77 1.31 1.00; Hf 2.72 0.13 -0.52; Hf -1.16 -2.46 -0.61; Hf -0.20 2.19 1.90; N -0.26 0.33 2.92; N 0.11 -1.51 -2.55; Hf -2.92 0.61 0.14; N -2.58 -0.89 -1.26; N -1.81 2.35 0.54; N -0.84 1.76 -2.38; Hf 1.79 -0.25 2.66; Hf -1.49 -0.23 -2.84; N -0.61 -2.95 1.31; N 2.03 1.00 -2.45; Hf -1.48 -1.62 2.57"}, "host_atoms_displaced_over_1_Å_at_the_start": {}, "rise_in_the_cell's_pressure_on_insertion_GPa": 1.04, "estimated_change_at_a_relaxed_volume_eV": {"solution_energy": -0.03, "barrier": -0.03}, "at_the_top": {"neighbours": {"Hf": {"count": 5, "shortest_Å": 2.61, "mean_Å": 2.92}, "N": {"count": 1, "shortest_Å": 2.47, "mean_Å": 2.47}}, "charge_e": -0.48, "volume_Å³": 25.0, "moment_μB": 0.0, "atoms_near": "N -1.34 -1.81 1.03; Hf -1.94 -1.47 -0.93; Hf 2.09 1.39 -0.82; Hf 1.19 0.94 2.35; N 1.18 2.55 0.70; N -0.50 -0.34 -2.91; N -0.88 1.47 2.54; N 3.11 0.30 0.72; N 1.49 -1.11 2.64; Hf 0.72 -2.80 1.55; Hf -2.19 -0.59 2.39; N -3.12 0.27 -1.50; N 2.74 -0.28 -2.19"}, "moving_most_across_the_top": "the guest", "at_the_end": {"neighbours": {"Hf": {"count": 6, "shortest_Å": 2.62, "mean_Å": 3.0}, "N": {"count": 2, "shortest_Å": 2.32, "mean_Å": 2.35}}, "charge_e": -0.41, "volume_Å³": 22.5, "moment_μB": 0.0}, "jump_Å": 3.15, "neighbours_left_behind": 6, "other_atoms_that_moved_over_1_Å": [], "band": [[0.0, 0.0], [0.6, 0.18], [1.4, 0.56], [2.0, 0.45], [2.3, 0.28], [2.8, -0.03], [3.1, -0.16]], "other_bands'_tops_eV": ["0.56", "1.55 (unfinished)", "2.15 (unfinished)"], "moved_with_spin": false, "rise_in_the_cell's_pressure_from_start_to_top_GPa": 0.37}}, {"cell": 3, "solution_energy_eV": {"r²SCAN": 1.17, "PBEsol": 0.86, "RPBE": 1.23}, "barrier_eV": {"r²SCAN": 1.45, "PBEsol": 1.32, "RPBE": 1.2}, "top_over_the_element_eV": {"r²SCAN": 2.62, "PBEsol": 2.17, "RPBE": 2.42}, "end_over_start_eV": {"r²SCAN": 0.52, "PBEsol": 0.47, "RPBE": 0.3}, "log10_of_the_hop's_rate_per_s": {"100 °C": {"r²SCAN": -6.6, "PBEsol": -4.9, "RPBE": -3.3, "spread": 3.3}, "400 °C": {"r²SCAN": 2.3, "PBEsol": 3.3, "RPBE": 4.2, "spread": 1.9}}, "host_settled_by_eV": {"r²SCAN": 0.12}, "in_r²SCAN": {"start's_distance_from_the_void_Å": 0.3, "at_the_start": {"neighbours": {"Hf": {"count": 7, "shortest_Å": 2.77, "mean_Å": 3.09}, "N": {"count": 1, "shortest_Å": 2.22, "mean_Å": 2.22}, "Si": {"count": 1, "shortest_Å": 2.51, "mean_Å": 2.51}}, "charge_e": -0.2, "volume_Å³": 19.6, "moment_μB": 0.0, "atoms_near": "N -2.12 -0.23 0.61; Si 2.22 0.50 -1.06; N 1.50 -0.78 -2.09; Hf 0.76 2.66 0.17; Hf -1.42 0.12 2.53; N 1.79 -1.91 1.26; N -0.36 -2.59 -1.33; N -0.33 1.97 2.25; Hf -2.16 -2.10 -0.26; Hf 1.85 -2.37 -0.72; Hf 2.65 0.14 1.73; Hf -0.68 -1.14 -2.92; Hf -3.17 1.07 -0.77; N -2.62 -0.61 -2.19"}, "host_atoms_displaced_over_1_Å_at_the_start": {}, "rise_in_the_cell's_pressure_on_insertion_GPa": 0.56, "estimated_change_at_a_relaxed_volume_eV": {"solution_energy": 0.0, "barrier": -0.04}, "at_the_top": {"neighbours": {"Hf": {"count": 5, "shortest_Å": 2.56, "mean_Å": 3.08}, "N": {"count": 1, "shortest_Å": 2.14, "mean_Å": 2.14}, "Si": {"count": 2, "shortest_Å": 2.85, "mean_Å": 2.92}}, "charge_e": -0.42, "volume_Å³": 23.1, "moment_μB": 0.0}, "moving_most_across_the_top": "Si, 2.9 Å from the guest", "at_the_end": {"neighbours": {"Hf": {"count": 8, "shortest_Å": 2.81, "mean_Å": 3.21}, "N": {"count": 1, "shortest_Å": 2.32, "mean_Å": 2.32}, "Si": {"count": 1, "shortest_Å": 2.51, "mean_Å": 2.51}}, "charge_e": -0.68, "volume_Å³": 24.4, "moment_μB": 0.0}, "jump_Å": 2.87, "neighbours_left_behind": 5, "other_atoms_that_moved_over_1_Å": ["Si 2.7"], "band": [[0.0, 0.0], [0.4, 0.5], [0.8, 1.08], [1.2, 1.42], [1.4, 1.34], [1.6, 1.23], [1.9, 0.86], [2.5, 0.59], [2.9, 0.48]], "other_bands'_tops_eV": ["1.42", "2.17 (unfinished)", "2.34 (unfinished)", "2.60 (unfinished)"], "moved_with_spin": false, "rise_in_the_cell's_pressure_from_start_to_top_GPa": 0.85}}, {"cell": 3, "solution_energy_eV": {"r²SCAN": 0.65, "PBEsol": 0.11, "RPBE": 0.74}, "barrier_eV": {"r²SCAN": 2.25, "PBEsol": 2.14, "RPBE": 2.02}, "top_over_the_element_eV": {"r²SCAN": 2.9, "PBEsol": 2.24, "RPBE": 2.76}, "end_over_start_eV": {"r²SCAN": 1.85, "PBEsol": 1.91, "RPBE": 1.78}, "log10_of_the_hop's_rate_per_s": {"100 °C": {"r²SCAN": -17.6, "PBEsol": -16.0, "RPBE": -14.4, "spread": 3.2}, "400 °C": {"r²SCAN": -3.7, "PBEsol": -2.9, "RPBE": -2.0, "spread": 1.7}}, "in_r²SCAN": {"start's_distance_from_the_void_Å": 1.7, "at_the_start": {"neighbours": {"Hf": {"count": 6, "shortest_Å": 2.83, "mean_Å": 3.13}, "N": {"count": 1, "shortest_Å": 2.24, "mean_Å": 2.24}, "Si": {"count": 2, "shortest_Å": 2.48, "mean_Å": 2.59}}, "charge_e": -0.4, "volume_Å³": 20.7, "moment_μB": 0.0, "atoms_near": "N 1.10 -1.61 -1.10; Si 1.63 1.62 -0.93; Si -2.55 0.49 0.76; Hf -0.75 2.49 1.10; Hf -0.23 -0.54 2.77; Hf -1.06 1.58 -2.30; N -2.41 1.70 -0.46; N -0.18 -2.54 1.71; Hf 1.78 -0.48 -2.72; Si 2.75 -1.84 -0.54; Hf 0.20 -3.36 -0.28; N 2.01 -0.75 2.72; Hf -2.31 -2.28 1.23"}, "host_atoms_displaced_over_1_Å_at_the_start": {"Hf": 1, "Si": 1}, "rise_in_the_cell's_pressure_on_insertion_GPa": 0.43, "estimated_change_at_a_relaxed_volume_eV": {"solution_energy": 0.0, "barrier": -0.02}, "at_the_top": {"neighbours": {"Hf": {"count": 6, "shortest_Å": 3.02, "mean_Å": 3.25}, "N": {"count": 2, "shortest_Å": 2.33, "mean_Å": 2.47}, "Si": {"count": 2, "shortest_Å": 2.27, "mean_Å": 2.46}}, "charge_e": -0.2, "volume_Å³": 20.1, "moment_μB": 0.0}, "moving_most_across_the_top": "the guest", "at_the_end": {"neighbours": {"Hf": {"count": 7, "shortest_Å": 2.81, "mean_Å": 3.17}, "N": {"count": 3, "shortest_Å": 2.26, "mean_Å": 2.47}, "Si": {"count": 1, "shortest_Å": 2.32, "mean_Å": 2.32}}, "charge_e": -0.13, "volume_Å³": 17.9, "moment_μB": 0.0}, "jump_Å": 3.77, "neighbours_left_behind": 8, "other_atoms_that_moved_over_1_Å": ["Hf 1.9"], "band": [[0.0, 0.0], [0.2, 0.48], [0.2, 0.65], [0.2, 0.45], [0.5, 0.95], [1.3, 1.44], [1.9, 1.98], [2.8, 2.29], [3.5, 2.2], [3.7, 2.07], [3.8, 1.89]], "other_bands'_tops_eV": ["2.29", "3.30 (unfinished)", "4.48 (unfinished)"], "moved_with_spin": false, "rise_in_the_cell's_pressure_from_start_to_top_GPa": 0.51}}], "run_times": ["a search for paths on the learned potential PET-MAD-S 1.6 (113 atoms): 4,727 s on 16 vCPUs (AMD EPYC).", "r²SCAN relaxations and elastic bands in our DFT code, for a guest in a void, 14 runs (113 atoms): 28 to 105 s each on one H100.", "searches for saddles and their ends with a learned potential, and not DFT, 6 runs (113 atoms): 14 to 80 s each on one shared H100.", "searches for lower electronic states, and single points in r²SCAN, PBEsol and RPBE, in our DFT code, 10 runs (112 to 113 atoms): 42 to 216 s each on one H100.", "a search for paths on the learned potential PET-MAD-S 1.6, 2 runs (113 atoms): 806 to 1,440 s each on 4 vCPUs (Intel Xeon).", "r²SCAN relaxation of an element's crystal in our DFT code (1 atoms): 8 s on 8 vCPUs (AMD EPYC).", "PBEsol relaxation of an element's crystal in our DFT code (1 atoms): 6 s on 8 vCPUs (AMD EPYC).", "RPBE relaxation of an element's crystal in our DFT code (1 atoms): 7 s on 8 vCPUs (AMD EPYC)."]}